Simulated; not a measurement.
{"formula": "MnRh2Zn", "space_group": "Fm-3m", "property": "magnetic ground state among collinear orders", "method": {"name": "r²SCAN", "program": "dft", "known_error": "On metals of V to Ni other than oxides and halides in our tests, it told rightly whether a magnet has a net moment or is an antiferromagnet in 82 of 96, made strong magnets' net moments 14% too large on average, and gave moments to 13 of 22 that have no magnetic order. Its competing phases and elements may have used any of our builds. Put on one zero, their energies agreed within 0.13 meV per atom in nine of ten, but about one magnetic run in fifty ended in another state."}, "notes": ["The moments are spins alone, and a site's is that within a sphere whose radius is about 0.4 of its atom's shortest bond.", "Plain r²SCAN's moments in the antiferromagnetic metals that we tested were about right where the measured ones are large, but 1 to 2 μB too high where those are about 2 μB or less. Plain r²SCAN also gives moments, small or large, to many metals that have no magnetic order."], "caution": "Some of these results are doubtful; see the notes after them.", "values": {"magnetic_order": "antiferromagnetic", "kind_of_order_is_decided_in_this_method": true, "net_moment_μB_per_formula_unit": 0.0, "site_moments_μB": {"Mn": [3.74, -3.74], "Rh": [0.15, -0.15]}, "list_of_orders": [{"order": "the ground state's order (spins opposed in half of the Mn–Mn pairs at 4.24 Å and all at 6.00 Å)", "energy_meV_per_magnetic_atom": -163}, {"order": "spins opposed in 2/3 of the Mn–Mn pairs at 4.24 Å and 1/3 at 6.00 Å", "energy_meV_per_magnetic_atom": -70}, {"order": "spins opposed in 2/3 of the Mn–Mn pairs at 4.24 Å and none at 6.00 Å", "energy_meV_per_magnetic_atom": -26}, {"order": "parallel spins", "energy_meV_per_magnetic_atom": 0}]}, "structure": {"cell": {"a": 6.003}, "sites": [["Mn", "4a", 0, 0, 0], ["Rh", "8c", 0.25, 0.25, 0.25], ["Zn", "4b", 0.5, 0.5, 0.5]], "relaxed_in": "r²SCAN", "starting_structure": "a calculated one from the Open Quantum Materials Database"}, "ground_state": {"method": "r²SCAN", "program": "dft", "energy_above_hull_meV_per_atom": 0}, "notes_on_the_results": {"notes": ["By their coarse meshes of k-points, the list's energies can be several meV off.", "Spins are opposed in half of the Mn–Mn pairs at 4.24 Å and in all at 6.00 Å. The spins form alternating (111) layers, 3.5 Å apart.", "This is the lowest state found from four collinear starts. The list's distances and energies, per Mn, are from rougher runs with fewer k-points, on the structure relaxed from parallel spins. With the two compared states relaxed and with the full k-points, this state lies 158 meV per Mn below parallel spins.", "In its magnetic order, a distortion strains the crystal by up to 0.2%, which is averaged out in the structure that is given."]}}